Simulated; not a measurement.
{"subject": "a clean grain boundary", "material": "SnO2 (rutile)", "boundary": "(112)[1-10] symmetric tilt boundary", "method": "Plane-wave PAW DFT in our DFT code, at 0 K, without vibrations or spin–orbit coupling. The cell is a periodic bicrystal of 126 atoms, with two equivalent boundaries about 15 Å apart. r²SCAN relaxed its atoms (to 0.01 eV/Å, from a shaken start in place of the program's test for saddles) and its third vector, with the other two held at r²SCAN's bulk lattice. The boundary's energy is the bicrystal's excess over the perfect crystal, on the same k-points in the plane. The work of separation is the energy to part one boundary into two faces in the same repeat, so it has no plastic work and no larger reconstruction. The faces are as the cut leaves them, and may keep part of the boundary. r²SCAN relaxed the faces on a coarser mesh, and their energy is on the bicrystal's. The values in HSE06 and PBEsol are single points on r²SCAN's structures, scaled evenly to each method's own bulk volume. The bicrystal's mesh has 8 k-points, a Gaussian smearing of 0.01 eV is extrapolated to none, and the smooth cutoff's middle is 540 eV in r²SCAN, 510 eV in HSE06 and 510 eV in PBEsol. The search for lower electronic states was on for these energies.", "search": "Potentials only proposed the structures. 6,641 trials, many with annealing, varied the grains' slide and the boundary's number of atoms, in one coincidence cell alone, at the crystal's own composition. Most ran on the learned potential NEP89, and the learned potential PET-MAD ranked the best. The first two searches, which were independent, ended on the same energy. r²SCAN relaxed 3 candidates, and this is the lowest that ended soundly, or the simplest within 0.003 J/m² plus 0.7% of it. The cut is the weakest that the potential found among 15 from an anneal on formal charges, with the two weakest compared in r²SCAN.", "lab_check": "Too few measurements could be compared to pass or fail our energies of oxides' boundaries. The mean error of r²SCAN was 0.83 J/m² for 2 loosely measured polycrystals, MgO and Al₂O₃ (45% of their size). Two or three ordered boundaries stood for each.", "our_tests": "These are of samples from all our crystals. Of 62 boundaries searched again, about three times as long and from other seeds, 4 fell by 3 to 5% in energy and no other by over 1%. In 30, grains 1.7 times as thick changed the energy by 1.3% on average (at most 6.5%), and the excess volume by 0.03 Å (10% of its mean). Relaxing 13 again, with no symmetry and the program's own tolerances and test for saddles, left 12 within 0.5%, while one grain of the other transformed. On six, VASP's r²SCAN was within 3% of our DFT code's in the work of separation, and in the energy within 4%, or 0.003 J/m² for a twin of 0.02.", "doubts": ["Its work of separation is an upper bound, as a larger repeat or a further search may find a weaker cut."], "geometry": {"relation": "The upper grain is the lower one turned by 180° about the boundary's normal.", "disorientation_deg": 51, "lower_grain's_directions": {"x": "[1-10]", "y": "[11-1]"}, "r²SCAN_lattice_constants_A": [4.76, 4.76, 3.201], "in_series": ["symmetric tilt about [1-10], at 51° (the tilt angle, which is 0° on (001))", "twins by 180° about the boundary's normal"]}, "boundary_energy_J_m2": {"r²SCAN": 1.48, "HSE06": 1.488, "PBEsol": 1.336}, "work_of_separation_J_m2": {"r²SCAN": 2.92, "HSE06": 2.66, "PBEsol": 2.66}, "agreement": "The methods agree on the sign of the boundary's energy, and span 10% of r²SCAN's value. The methods agree on the sign of the work of separation, and span 9% of r²SCAN's value.", "r²SCAN_plain_faces": {"about": "r²SCAN relaxed the perfect crystal's slab, 14 Å thick or more and in its smallest repeat, at the flat cut on this plane that the potential found weakest. Where the grains' planes differ, it's the mean of their two slabs. Those faces may be polar, and then lie far above the reconstructed ones that a real crystal would have. The work to those faces is the work of that cleaving less the boundary's energy.", "work_of_cleaving_the_perfect_crystal_J_m2": 4.65, "work_of_separation_to_those_faces_J_m2": 3.17}, "r²SCAN_form": {"about": "A bond joins unlike atoms within 2.58 Å, so any between like atoms go uncounted. An atom is disturbed if its nearest shells, of twelve or more atoms, lie, as a root mean square, over a tenth of the shortest bond from their places in either grain. A hole's radius is the distance from its middle to the nearest nucleus. Counts are for one boundary.", "excess_volume_A3_per_A2": 0.16, "repeat_in_coincidence_cells": 1, "repeat's_area_A2": 50.2, "the_boundary's_plane_is": "a glide plane", "disturbed_atoms_per_nm2": 39.9, "net_bonds_missing_per_nm2": 0.0, "bonds_cut_in_separation_per_nm2": 19.9, "shortest_distances_A": {"bicrystal": {"O–O": 2.39, "O–Sn": 1.95, "Sn–Sn": 3.09}, "bulk": {"O–O": 2.61, "O–Sn": 2.06, "Sn–Sn": 3.2}}, "roomiest_hole's_radius_A": {"bicrystal": 2.14, "bulk": 1.9}}, "r²SCAN_sites": {"about": "The 12 most disturbed of the boundary's unlike sites, and then the bulk's.", "columns": ["element", "height_over_the_boundary_A", "in_each_repeat", "bonds", "shortest_bond_A", "mean_bond_A", "voronoi_volume_A3", "bader_charge_e"], "rows": [["Sn", 0.76, 2, 6, 1.96, 2.08, 10.0, 2.6], ["Sn", 0.77, 2, 6, 2.0, 2.08, 10.0, 2.58], ["O", 0.47, 2, 3, 1.97, 2.05, 12.4, -1.31], ["O", 0.74, 4, 3, 2.05, 2.06, 13.5, -1.28], ["O", 1.91, 2, 3, 1.95, 2.0, 12.3, -1.32], ["O", 2.16, 4, 3, 2.06, 2.09, 14.2, -1.3], ["O", 1.11, 2, 3, 2.11, 2.16, 15.5, -1.3], ["Sn", 2.24, 2, 6, 1.97, 2.07, 9.0, 2.6], ["Sn", 2.2, 2, 6, 2.05, 2.09, 9.3, 2.6], ["Sn", 3.78, 2, 6, 1.95, 2.05, 8.9, 2.64], ["O", 2.75, 2, 3, 2.07, 2.08, 13.9, -1.29], ["O", 3.68, 4, 3, 2.06, 2.07, 13.7, -1.31], ["Sn", "bulk", null, 6, 2.06, 2.06, 9.0, 2.63], ["O", "bulk", null, 3, 2.06, 2.06, 13.6, -1.31]]}, "band_edges_eV": {"about": "The bicrystal's levels are of its sampled k-points alone, which can miss their extremes by tenths of an eV, and a level within about 0.05 eV of an edge can't be told from it. The grains' edges are the perfect crystal's, aligned by the potentials at the atoms in their middles, and where the grains differ, the edge nearer to midgap is taken, and their offset alone narrows the cell's gap. A level beyond its edge, or a gap wider than the crystal's, comes from that sampling or the thin grains, and means only that no level was found in the gap there.", "r²SCAN": {"gap": 1.3, "the_perfect_crystal's_gap": 1.78, "highest_filled_level_over_the_valence_edge": 0.25, "lowest_empty_level_over_the_conduction_edge": -0.2}, "HSE06": {"gap": 2.44, "the_perfect_crystal's_gap": 2.93, "highest_filled_level_over_the_valence_edge": 0.25, "lowest_empty_level_over_the_conduction_edge": -0.21}, "PBEsol": {"gap": 0.54, "the_perfect_crystal's_gap": 0.92, "highest_filled_level_over_the_valence_edge": 0.21, "lowest_empty_level_over_the_conduction_edge": -0.15}}, "r²SCAN_other_forms": [{"repeat_in_coincidence_cells": 1, "boundary_energy_J_m2": 1.951, "excess_volume_A3_per_A2": 0.17}, {"repeat_in_coincidence_cells": 1, "boundary_energy_J_m2": 1.977, "excess_volume_A3_per_A2": 0.18}], "r²SCAN_structure": {"about": "The relaxed bicrystal, in Cartesian Å. One boundary lies at z = 15.35, and the other at about 1.", "cell": [[6.731, 0.0, 0.0], [0.0, 7.453, 0.0], [-3.366, -3.038, 30.661]], "atoms": ["O 5.05 3.32 0.27", "O 1.68 7.04 1.21", "O 2.99 4.75 1.48", "O 0.37 4.75 1.48", "Sn 5.05 1.54 1.50", "Sn 5.05 4.89 1.51", "O 1.68 2.24 1.85", "O 5.05 3.12 2.65", "O 3.77 0.57 2.89", "O 6.33 0.57 2.89", "Sn 1.68 4.15 2.94", "Sn 1.68 0.47 2.98", "O 5.05 5.50 3.49", "O 1.68 6.04 3.86", "Sn 5.05 -0.08 4.37", "O 2.98 3.54 4.42", "O 0.39 3.54 4.42", "Sn 5.05 3.66 4.53", "O 1.68 0.99 4.96", "O 5.05 1.74 5.34", "O 3.75 6.62 5.84", "O -0.39 6.62 5.84", "Sn 1.68 6.57 5.84", "Sn 1.68 2.85 5.88", "O 5.05 4.10 6.49", "O 1.68 4.72 6.76", "Sn 5.05 5.99 7.32", "O 2.99 2.18 7.32", "O 0.38 2.18 7.32", "Sn 5.05 2.20 7.34", "O 1.68 -0.36 7.85", "O 5.05 0.36 8.24", "Sn 1.68 5.25 8.74", "O 3.74 5.27 8.76", "O -0.38 5.27 8.76", "Sn 1.68 1.47 8.77", "O 5.05 2.73 9.33", "O 1.68 3.36 9.59", "Sn 5.05 4.60 10.21", "O 2.98 0.83 10.25", "O 0.39 0.83 10.25", "Sn 5.05 0.89 10.25", "O 1.68 5.72 10.74", "O 5.05 -0.99 11.12", "Sn 1.68 3.80 11.55", "O 3.75 3.92 11.66", "O -0.39 3.92 11.66", "Sn 1.68 0.08 11.72", "O 5.05 1.42 12.22", "O 1.68 1.96 12.59", "Sn 5.05 -0.47 13.11", "Sn 5.05 3.30 13.14", "O 2.96 -0.57 13.19", "O 0.40 -0.57 13.19", "O 1.68 4.33 13.43", "O 5.05 5.21 14.24", "Sn 1.68 2.57 14.57", "Sn 1.68 5.91 14.59", "O 3.74 2.70 14.60", "O -0.37 2.70 14.60", "O 5.05 0.41 14.87", "O 1.68 4.13 15.82", "O 2.99 -1.03 16.09", "O 0.37 -1.03 16.09", "Sn -1.68 2.19 16.10", "Sn -1.68 -1.16 16.12", "O 1.68 1.49 16.45", "O -1.68 0.61 17.25", "O -0.40 3.16 17.50", "O 3.77 3.16 17.50", "Sn 1.68 -0.43 17.55", "Sn 1.68 3.26 17.59", "O -1.68 -1.77 18.10", "O 1.68 5.14 18.48", "Sn -1.68 3.82 18.98", "O 2.98 0.19 19.03", "O 0.39 0.19 19.03", "Sn -1.68 0.07 19.13", "O 1.68 2.73 19.58", "O -1.68 2.00 19.94", "O 3.75 4.57 20.45", "O -0.39 4.57 20.45", "Sn 1.68 4.60 20.46", "Sn 1.68 0.86 20.48", "O -1.68 -0.36 21.09", "O 1.68 -1.00 21.37", "O 2.99 1.53 21.93", "O 0.38 1.53 21.93", "Sn -1.68 5.22 21.93", "Sn -1.68 1.54 21.93", "O 1.68 4.07 22.47", "O -1.68 3.39 22.82", "O 3.74 -1.52 23.37", "O -0.38 -1.52 23.37", "Sn 1.68 -1.52 23.37", "Sn 1.68 2.21 23.37", "O -1.68 1.03 23.92", "O 1.68 0.34 24.27", "O 0.38 2.89 24.82", "O 2.99 2.89 24.82", "Sn -1.68 -0.80 24.82", "Sn -1.68 2.88 24.82", "O 1.68 -2.04 25.37", "O -1.68 4.77 25.65", "Sn 1.68 3.55 26.27", "Sn 1.68 -0.19 26.28", "O -0.39 -0.15 26.30", "O 3.75 -0.15 26.30", "O -1.68 2.42 26.81", "O 1.68 1.69 27.17", "Sn -1.68 4.34 27.62", "O 0.39 4.23 27.72", "O 2.98 4.23 27.72", "Sn -1.68 0.60 27.77", "O 1.68 -0.72 28.26", "O -1.68 -1.27 28.65", "Sn 1.68 1.16 29.16", "Sn 1.68 -2.61 29.20", "O -2.96 1.25 29.24", "O -0.40 1.25 29.24", "O -1.68 3.81 29.49", "O 1.68 2.93 30.29", "Sn -1.68 -1.88 30.63", "Sn -1.68 2.22 30.64", "O 0.37 -2.01 30.65", "O 2.99 -2.01 30.65"]}, "run_times": ["search for the boundary's low forms, on the learned potential NEP89 (in LAMMPS) and the learned potential PET-MAD, 4 runs: 1,458 to 1,798 s each on 16 vCPUs (AMD EPYC, Intel Xeon).", "r²SCAN relaxation of the bulk, in our DFT code (6 atoms): 7 s on 16 vCPUs (AMD EPYC).", "r²SCAN relaxation of one form of the boundary, with single points of it and of the perfect crystal, in our DFT code, 3 runs (126 atoms): 126 to 214 s each on 16 vCPUs (AMD EPYC, Intel Xeon).", "r²SCAN single points of the bicrystal and the perfect crystal, in our DFT code (126 atoms): 569 s on 16 vCPUs (Intel Xeon).", "search for the weakest cut, on the learned potential PET-MAD (126 atoms): 120 s on 16 vCPUs (Intel Xeon).", "r²SCAN relaxation and single point of the cleaved cell, in our DFT code (126 atoms): 515 s on 16 vCPUs (Intel Xeon).", "search for the weakest cut, by annealing on formal charges and then on the learned potential PET-MAD (126 atoms): 204 s on 16 vCPUs (AMD EPYC).", "r²SCAN relaxation and single point of the cleaved cell, in our DFT code, 3 runs (60 to 126 atoms): 16 to 29 s each on one H100.", "HSE06 relaxation of the bulk, in our DFT code (6 atoms): 44 s on 16 vCPUs (AMD EPYC).", "HSE06 single points of the bicrystal and the perfect crystal, in our DFT code (126 atoms): 76 s on one H100.", "HSE06 single point of the cleaved cell, in our DFT code (126 atoms): 74 s on one H100.", "PBEsol relaxation of the bulk, in our DFT code (6 atoms): 8 s on 16 vCPUs (AMD EPYC).", "PBEsol single points of the bicrystal and the perfect crystal, in our DFT code (126 atoms): 15 s on one H100.", "PBEsol single point of the cleaved cell, in our DFT code (126 atoms): 15 s on one H100.", "r²SCAN single points of the bicrystal and the perfect crystal, in our DFT code, 2 runs (126 atoms): 13 to 18 s each on one H100.", "search for the perfect crystal's weakest flat cut, on the learned potential PET-MAD (60 atoms): 61 s on 8 vCPUs (Intel Xeon)."]}